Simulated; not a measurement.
{"formula": "RbHgZnCl5", "space_group": "C2/c", "property": "Bader charges", "method": {"name": "r²SCAN+rVV10, with Bader's analysis of the density", "program": "our DFT code", "known_error": "In our tests on over 100 crystals, our DFT code's and VASP's mean charges of an element differed by 0.01 e in the median, and by about 0.3 e at most, in perchlorates, where our DFT code's match a calculation with all the electrons."}, "notes": ["Sites are numbered by element in the order of the structure's list, and are given only where an element's atoms differ by 0.05 e or more.", "A Bader charge is not an oxidation state: in a salt it's usually smaller, and in an alloy it also counts how the atoms share the space.", "Our own script averages the atoms' charges, and gives any maximum of the density on a bond between two like atoms of a non-metal or metalloid to those atoms.", "The values leave out spin–orbit coupling.", "The remaining notes are on the crystal's structure and ground state.", "The gap of a halide in r²SCAN+rVV10 is typically 25 to 35% too narrow, by our tests."], "structure": {"cell": {"a": 8.811, "b": 12.048, "c": 8.98, "beta": 111.73}, "sites": [["Rb", "4e", 0, 0.3569, 0.25], ["Hg", "4a", 0, 0, 0], ["Zn", "4e", 0, 0.6862, 0.25], ["Cl", "4e", 0, 0.087, 0.25], ["Cl", "8f", 0.1206, 0.2087, 0.6168], ["Cl", "8f", 0.1789, 0.421, 0.9463]], "relaxed_in": "r²SCAN+rVV10", "starting_structure": "a calculated one from the Alexandria database"}, "values": {"mean_charges_e": {"Rb": 0.87, "Hg": 0.97, "Zn": 1.18, "Cl": -0.61}, "charges_of_unlike_sites_e": {"Cl1": -0.46, "Cl2": -0.63, "Cl3": -0.65}, "mean_basin_volumes_Å3": {"Rb": 27.4, "Hg": 20.5, "Zn": 12.6, "Cl": 32.0}}, "ground_state": {"method": "r²SCAN+rVV10", "program": "our DFT code", "energy_above_hull_meV_per_atom": 19, "magnetic_order": "none"}, "run_times": {"this_property": ["Our DFT code, r²SCAN+rVV10 single point with Bader charges (16 atoms, 100 k-points): 21 s on 16 vCPUs (Intel Xeon)."]}}